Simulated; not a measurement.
{"formula": "Sc8Zr", "space_group": "Fmm2", "property": "plasma frequency and Fermi velocity", "method": {"name": "r²SCAN", "program": "The DFT code and BoltzTraP2 26.3.1", "known_error": "In our tests on 28 metals, its plasma frequencies missed the measured ones by 13% in the median and were mostly too high, most of all in the magnets Fe and FeSn, at 1.7 and 2.6 times the measured."}, "notes": ["BoltzTraP2 interpolated the bands from 426 irreducible k-points. The sums over the Fermi surface are at 300 K, without spin–orbit coupling. The plasma frequency is Drude's, unscreened. All electrons are taken to have one mean free path λ, which isn't calculated. Correlations that make electrons heavier are left out.", "These are the figures of the magnetic order that is given, and can change much with that order.", "The remaining notes are on the crystal's structure and ground state.", "r²SCAN can give a metal moments that are too large, or that the real one lacks, and can choose the wrong order."], "caution": "The crystal's structure or ground state is in some doubt; see the notes after the results.", "structure": {"cell": {"a": 4.766, "b": 14.299, "c": 13.095}, "sites": [["Sc", "4a", 0, 0, 0], ["Sc", "4a", 0, 0, 0.3298], ["Sc", "8c", 0, 0.1632, 0.1623], ["Sc", "8c", 0, 0.1649, 0.8303], ["Sc", "8c", 0, 0.166, 0.5014], ["Zr", "4a", 0, 0, 0.663]], "relaxed_in": "r²SCAN", "starting_structure": "a calculated one from the Alexandria database"}, "values": {"plasma_frequency_eV": 2.1, "rms_fermi_velocity_1e5_m_per_s": 2.15, "resistivity_times_mean_free_path_1e-16_ohm_m2": 25.6, "lowest_plasma_frequency_eV": 1.65, "highest_plasma_frequency_eV": 2.45, "resistivity_times_mean_free_path_along_best_axis_1e-16_ohm_m2": 19.6, "resistivity_times_mean_free_path_along_worst_axis_1e-16_ohm_m2": 37.9, "spin_polarisation_of_current_percent": 29}, "ground_state": {"method": "r²SCAN", "program": "dft", "energy_above_hull_meV_per_atom": 69, "magnetic_order": "ferromagnetic"}, "notes_on_the_results": {"notes": ["The plasma frequency is 2.45 eV along a, 2.13 along b and 1.65 along c, with a root mean square of 2.10.", "The resistivity times λ is 19.6 × 10⁻¹⁶ Ω m² along a, 25.1 along b and 37.9 along c, with a harmonic mean of 25.6.", "The mean plasma frequency is 1.69 eV for the majority spin and 1.26 eV for the minority spin, which add in squares. In these sums the two spins have 0.63 and 0.28 states per eV and atom, with root-mean-square velocities of 2.07 and 2.32 × 10⁵ m/s. With one relaxation time, the current's spin polarisation is 29%, in favour of the majority spin.", "The remaining notes are on the crystal's structure and ground state.", "The crystal's structure is within 0.1 Å of space group Fmmm.", "The crystal's relaxation began in space group I4/mmm with 9 atoms in the primitive cell, and didn't keep that symmetry.", "Another structure of this formula, one from our own calculations in space group Cm, lies 62 meV per atom below the crystal."]}, "run_times": {"this_property": ["r²SCAN single point with band energies, 5 runs (9 atoms, 375 k-points, spin-polarised): from 42 s (bands at 69 k-points) to 70 s (bands at 426 k-points) on 16 vCPUs (AMD EPYC), summing to 5.0 min.", "BoltzTraP2, band interpolation and Boltzmann transport, 3 runs (9 atoms): from 4 s (18 bands, 69 irreducible k-points) to 5 s (19 bands, 426 irreducible k-points) on 4 vCPUs (AMD EPYC), summing to 13 s.", "Together these used 82 vCPU-minutes."]}}